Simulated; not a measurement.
{"conductor": "NiAl (CsCl type)", "space_group": "Pm-3m (221)", "shape": "a free-standing (110) film", "atoms_in_the_bare_cut's_repeat": "Al6Ni6", "cover_on_the_upper_face": "O", "nominal_thickness_nm_at_r²SCAN's_lattice": 1.21, "series": ["The (110) films of NiAl (CsCl type), with O on the upper face", "Covers on the 1.21 nm (110) film of NiAl (CsCl type)"], "about": "The ballistic conductance counts the channels that are open along the current, with the atoms at rest. It's the most that this perfect periodic structure could pass, with ideal contacts, and isn't a resistivity: a real line conducts far less once it's longer than a mean free path, and roughness can scatter its surface's states most.", "method": "Plane-wave PAW DFT in VASP, in r²SCAN, PBEsol and RPBE, at 450 eV, with the datasets O, Al and Ni, about 13 Å of vacuum and no dipole correction. The structure is r²SCAN's, and in PBEsol and RPBE it's scaled evenly to that method's own bulk volume, without being relaxed again. The self-consistent run, which gives the work function, has a Gaussian smearing of 0.06 eV, and k-points that span 60 Å or more. In its fixed potential we took the bands and their slopes at 1520 k-points in r²SCAN, on a mesh that is 3 times as fine near the Fermi level. Our own script then continued each level linearly across its cell of that mesh, found the chemical potential at 300 K, and averaged the number of open channels over the electrons' energies. The bulk's values are calculated likewise, along the same direction. The nominal thickness is that of a layer that holds the conductor's atoms at the bulk's mean volume for an atom. The adsorption energy is over the bare film and half of a molecule of O2, at 0 K and with no zero-point energy, so a negative one binds. 1 fΩ m² is 10⁻¹⁵ Ω m², and one quantum is 77.5 µS.", "structure_found_by": "It's a flat cut through the crystal. It keeps r²SCAN's bulk lattice along its plane, in the shortest repeat. PBEsol relaxed all its atoms, both as cut and from a shaken start with no symmetry. The shaken one ended no lower, to within 5 meV, so r²SCAN then relaxed the other. Longer repeats and other packings weren't searched, so it needn't be the lowest form, and a real film might reconstruct or break up. One O atom in each repeat was then set on the upper face at 6 places in turn, and the whole film was shaken and relaxed in PBEsol. Those ended up to 1.23 eV apart, and r²SCAN relaxed the lowest, in any symmetry that it nearly had and that cost it no energy. Other coverages, other orders and starts beneath the face weren't tried. The cover has one atom in each repeat of the bare film, or 8.6 per nm². It's perfectly ordered, so it changes the bands but scatters nothing. Its atoms lie 2.9 Å apart, in rows that are 4.0 Å apart and run at 0° to [001] and 90° to [1-10]. r²SCAN's relaxation has 0.1 eV of smearing, and k-points that span 40 Å or more. With those it also tried a start with parallel moments and one with mixed signs. No moment of 0.1 μB stayed that lowers the cell by 3 meV, so the final runs start with no spin.", "tests": "Our sums gave free electrons' exact conductance within 1% in one, two and three dimensions, but they can miscount at a node or a small gap, usually upwards, unless the mesh there is very fine. Several metals' bulk conductances are within about 1% of those that a second code, our DFT code, gave by another method, and CoSi's and CuAl2's within 3%. A finer mesh moved most tested bulks' by at most about 1%. In seven films, of Cu, Ru, Mo, NiAl, MoP, CoSi and NbAs, a cutoff of 600 eV, 5 Å more vacuum, denser k-points or a finer mesh for the bands moved r²SCAN's conductance by at most 1.1%, its excess energy by 0.4% and its work function by 0.03 eV (0.7%). ", "lab_check": "The conductance hasn't been checked against measurements. The work functions missed our check, on 24 clean faces of ten elements, in films of 1.5 nm or more, against Derry, Kern and Worth's recommended values (as arXiv:1902.07811 quotes them). On average r²SCAN's were 0.28 eV (5.9%) off, PBEsol's 0.20 eV (4.2%) and RPBE's 0.41 eV (8.7%), mostly too low, where our mark was 5%. Their changes between faces were 38 to 43% off, against a mark of 35%, though about 89% had the right sign.", "results": {"r²SCAN": {"ballistic_conductance_along": {"[001]": {"in_quanta_of_2e2_over_h_per_nm_of_width": 11.9, "per_area_of_the_cross_section_per_fOhm_m2": 0.76, "the_bulk's_per_fOhm_m2": 0.988, "over_the_bulk's": 0.77, "over_the_bare_film's": 0.748, "quanta_with_the_chemical_potential_shifted_by_eV": {"-0.2": 12.4, "-0.1": 12.1, "+0.1": 12.1, "+0.2": 12.1}, "conductivity_over_the_bulk's_if_all_states_had_one_lifetime": 0.572}, "[1-10]": {"in_quanta_of_2e2_over_h_per_nm_of_width": 7.81, "per_area_of_the_cross_section_per_fOhm_m2": 0.498, "the_bulk's_per_fOhm_m2": 1.03, "over_the_bulk's": 0.485, "over_the_bare_film's": 0.567, "quanta_with_the_chemical_potential_shifted_by_eV": {"-0.2": 8.13, "-0.1": 8.04, "+0.1": 7.85, "+0.2": 8.27}, "conductivity_over_the_bulk's_if_all_states_had_one_lifetime": 0.323}}, "density_of_states_at_the_chemical_potential_per_eV_and_atom_of_the_conductor": 0.368, "the_bulk's_density_of_states": 0.391, "mean_of_the_two_faces'_work_functions_eV": 5.24, "adsorption_energy_eV_per_atom": -3.66}, "PBEsol": {"lengths_scaled_by": 1.0003, "ballistic_conductance_along": {"[001]": {"in_quanta_of_2e2_over_h_per_nm_of_width": 12.0, "per_area_of_the_cross_section_per_fOhm_m2": 0.766, "the_bulk's_per_fOhm_m2": 0.995, "over_the_bulk's": 0.77, "over_the_bare_film's": 0.757, "quanta_with_the_chemical_potential_shifted_by_eV": {"-0.2": 12.6, "-0.1": 12.2, "+0.1": 12.3, "+0.2": 12.5}, "conductivity_over_the_bulk's_if_all_states_had_one_lifetime": 0.574}, "[1-10]": {"in_quanta_of_2e2_over_h_per_nm_of_width": 7.86, "per_area_of_the_cross_section_per_fOhm_m2": 0.501, "the_bulk's_per_fOhm_m2": 1.03, "over_the_bulk's": 0.486, "over_the_bare_film's": 0.562, "quanta_with_the_chemical_potential_shifted_by_eV": {"-0.2": 8.16, "-0.1": 8.08, "+0.1": 7.98, "+0.2": 8.67}, "conductivity_over_the_bulk's_if_all_states_had_one_lifetime": 0.328}}, "density_of_states_at_the_chemical_potential_per_eV_and_atom_of_the_conductor": 0.377, "the_bulk's_density_of_states": 0.401, "mean_of_the_two_faces'_work_functions_eV": 5.23, "adsorption_energy_eV_per_atom": -3.5}, "RPBE": {"lengths_scaled_by": 1.0186, "ballistic_conductance_along": {"[001]": {"in_quanta_of_2e2_over_h_per_nm_of_width": 11.7, "per_area_of_the_cross_section_per_fOhm_m2": 0.736, "the_bulk's_per_fOhm_m2": 0.966, "over_the_bulk's": 0.762, "over_the_bare_film's": 0.75, "quanta_with_the_chemical_potential_shifted_by_eV": {"-0.2": 12.5, "-0.1": 11.9, "+0.1": 12.1, "+0.2": 12.5}, "conductivity_over_the_bulk's_if_all_states_had_one_lifetime": 0.57}, "[1-10]": {"in_quanta_of_2e2_over_h_per_nm_of_width": 7.74, "per_area_of_the_cross_section_per_fOhm_m2": 0.485, "the_bulk's_per_fOhm_m2": 0.997, "over_the_bulk's": 0.486, "over_the_bare_film's": 0.554, "quanta_with_the_chemical_potential_shifted_by_eV": {"-0.2": 7.99, "-0.1": 7.98, "+0.1": 7.95, "+0.2": 8.87}, "conductivity_over_the_bulk's_if_all_states_had_one_lifetime": 0.331}}, "density_of_states_at_the_chemical_potential_per_eV_and_atom_of_the_conductor": 0.393, "the_bulk's_density_of_states": 0.425, "mean_of_the_two_faces'_work_functions_eV": 5.05, "adsorption_energy_eV_per_atom": -3.14}}, "agreement_on_the_conductance_per_area": {"[001]": {"range_across_methods_as_percent_of_their_mean": 4, "it_is": "below the bulk's in every method"}, "[1-10]": {"range_across_methods_as_percent_of_their_mean": 3, "it_is": "below the bulk's in every method"}}, "inside_the_film": {"about": "In r²SCAN. The shares of the conductance along [001] weigh each state by its projections on the atoms' spheres, which favour d orbitals.", "layers": 6, "spacings_of_the_top_layers_in_the_bulk_and_here_A": [[2.023, 2.086], [2.023, 2.021], [2.023, 2.036]], "the_cover": {"atoms_per_nm2": 8.6, "height_over_the_conductor's_highest_atom_A": 0.79, "bonds_within_1.25_times_its_shortest_A": {"Al": [1.77, 1.77], "Ni": [1.94]}, "percent_of_the_conductance": 1.6}, "percent_of_the_conductance_by_layer_from_the_top": [["AlNi", 12.7], ["AlNi", 12.7], ["AlNi", 16.7], ["AlNi", 18.3], ["AlNi", 17.9], ["AlNi", 20.1]]}, "structure_in_r²SCAN": {"repeat_A": [[2.8616, 0.0, 0.0], [0.0, 4.0469, 0.0]], "currents'_directions": {"[001]": [1.0, 0.0, 0.0], "[1-10]": [0.0, 1.0, 0.0]}, "atoms_A": [["Al", 1.485, -0.003, 7.417], ["Ni", 0.054, 2.02, 7.597], ["Al", 1.485, 2.012, 9.512], ["Ni", 0.054, -0.013, 9.529], ["Al", 1.485, -0.01, 11.542], ["Ni", 0.054, 2.011, 11.529], ["Al", 1.485, 2.023, 13.574], ["Ni", 0.054, 0.016, 13.571], ["Al", 1.485, -0.044, 15.548], ["Ni", 0.054, 1.984, 15.639], ["Al", 1.485, 1.861, 17.946], ["Ni", 0.054, -0.229, 17.413], ["O", 0.054, 1.193, 18.739]]}, "run_times": ["r²SCAN relaxation of a bulk crystal, in VASP, 2 runs (2 atoms): 11 to 27 s each on 16 vCPUs (AMD EPYC).", "r²SCAN bands of a bulk crystal, in VASP (2 atoms): 209 s on 16 vCPUs (AMD EPYC).", "PBEsol relaxation of a bulk crystal, in VASP, 2 runs (2 atoms): 7 to 8 s each on 16 vCPUs (AMD EPYC).", "PBEsol bands of a bulk crystal, in VASP (2 atoms): 84 s on 16 vCPUs (AMD EPYC).", "RPBE relaxation of a bulk crystal, in VASP, 2 runs (2 atoms): 8 to 10 s each on 16 vCPUs (AMD EPYC).", "RPBE bands of a bulk crystal, in VASP (2 atoms): 85 s on 16 vCPUs (AMD EPYC).", "PBEsol relaxation of a film, in VASP, 9 runs (12 to 13 atoms): 54 to 1,578 s each on 16 vCPUs (AMD EPYC, Intel Xeon).", "r²SCAN relaxation of a film, in VASP, 2 runs (12 to 13 atoms): 312 to 393 s each on 16 vCPUs (AMD EPYC).", "r²SCAN single point of a film, in VASP, 5 runs (12 to 13 atoms): 300 to 775 s each on 16 vCPUs (AMD EPYC, Intel Xeon).", "r²SCAN bands of a film, in VASP, 2 runs (12 to 13 atoms): 5,551 to 8,329 s each on 16 vCPUs (AMD EPYC).", "r²SCAN single point of a bulk crystal, in VASP (2 atoms): 75 s on 16 vCPUs (AMD EPYC).", "PBEsol bands of a film, in VASP, 2 runs (12 to 13 atoms): 2,624 to 2,808 s each on 16 vCPUs (AMD EPYC).", "PBEsol single point of a bulk crystal, in VASP (2 atoms): 38 s on 16 vCPUs (AMD EPYC).", "RPBE bands of a film, in VASP, 2 runs (12 to 13 atoms): 2,500 s each on 16 vCPUs (AMD EPYC, Intel Xeon).", "RPBE single point of a bulk crystal, in VASP (2 atoms): 42 s on 16 vCPUs (AMD EPYC).", "PBEsol relaxation of a film, in VASP, which ended unfinished (13 atoms): 1,833 s on 16 vCPUs (AMD EPYC).", "r²SCAN relaxation of a molecule, in VASP, 2 runs (2 atoms): 24 to 63 s each on 16 vCPUs (AMD EPYC).", "r²SCAN single point of a molecule, in VASP (2 atoms): 34 s on 16 vCPUs (AMD EPYC).", "PBEsol single point of a film, in VASP (12 atoms): 135 s on 16 vCPUs (Intel Xeon).", "PBEsol relaxation of a molecule, in VASP, 2 runs (2 atoms): 14 to 30 s each on 16 vCPUs (AMD EPYC).", "PBEsol single point of a molecule, in VASP (2 atoms): 14 s on 16 vCPUs (AMD EPYC).", "RPBE single point of a film, in VASP (12 atoms): 164 s on 16 vCPUs (AMD EPYC).", "RPBE relaxation of a molecule, in VASP, 2 runs (2 atoms): 17 to 28 s each on 16 vCPUs (AMD EPYC).", "RPBE single point of a molecule, in VASP (2 atoms): 13 s on 16 vCPUs (AMD EPYC)."]}